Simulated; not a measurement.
{"formula": "Ag3AuS2", "space_group": "R32", "property": "refractive index and optical absorption", "method": {"name": "r²SCAN by independent particles, moved to HSE06's gap, without excitons, local fields, phonons or spin–orbit coupling", "program": "dft", "known_error": "In our tests on 54 crystals with direct gaps over 1.2 eV, it missed the refractive index measured below the gap by 3% on average, while Abbe numbers were about a quarter too high, and absorption near the edge was often only half the measured."}, "notes": ["If p, d or f levels of Au form a band edge, spin–orbit coupling mixes them, which can brighten a weak or forbidden transition, though not one that parity forbids.", "The onsets share the error of HSE06's gap. In our tests on 80 compounds of Cu or Ag, HSE06 missed the measured gap by 0.35 eV on average, and was usually too narrow.", "Coordinates of k are in the reciprocal axes of the conventional cell.", "The remaining notes are on the crystal's structure and ground state.", "r²SCAN puts Cu's and Ag's filled d levels too high, so such a compound's gap is typically 0.6 to 1.1 eV too narrow, and can close."], "caution": "Some of these results are doubtful; see the notes after them.", "values": {"refractive_index_at_long_wavelengths": 2.64, "electronic_permittivity": 6.95, "refractive_index_at_589_nm": 2.95, "refractive_index_at_589_nm_by_polarisation": {"across c": 2.91, "along c": 3.02}, "birefringence_at_long_wavelengths": 0.13, "birefringence_at_589_nm": 0.108, "abbe_number": null, "onset_of_direct_absorption_at_1_per_μm_eV": 2.45, "onset_above_band_gap_eV": 0.36, "onset_of_direct_absorption_at_10_per_μm_eV": 2.86, "direct_absorption_at_589_nm_per_μm": 0, "efficiency_of_an_ideal_solar_cell_0.5_μm_thick_by_direct_absorption_percent": 10.9}, "structure": {"cell": {"a": 7.599, "c": 8.558}, "sites": [["Ag", "9d", 0.6073, 0, 0], ["Au", "3a", 0, 0, 0], ["S", "6c", 0, 0, 0.2684]], "relaxed_in": "r²SCAN", "starting_structure": "a calculated one from the Alexandria database"}, "ground_state": {"method": "r²SCAN", "program": "dft", "energy_above_hull_meV_per_atom": 21, "magnetic_order": "none"}, "notes_on_the_results": {"notes": ["Every transition is moved up by 0.70 eV, which makes the least direct gap 2.45 eV, as in HSE06. The band gap in HSE06 is 2.09 eV, and without phonons nothing is absorbed between the two.", "The transition across r²SCAN's least direct gap, at a point near k = (0.01, 0.08, 0.06), is weak: its Kane energy 2|p|²/m is 0.68 eV, as a mean over polarisations (0.84 across c and 0.36 along c). The first transition at that point whose mean Kane energy is 1 eV or more lies 0.49 eV higher.", "The polarisations' onsets lie close together: their spread, from where one reaches 1 per μm to where all do, is 0.03 eV.", "Up to 9 eV, the mean ε₂, smoothed, has peaks of 8.8 at 3.4 eV, 8.3 at 4.4 eV and 6.0 at 7.1 eV.", "The mean index rises by 0.3790 from 656 to 486 nm, for an Abbe number of 5.2, which doesn't count, since the crystal absorbs at or near those wavelengths.", "Sunlight (AM1.5G) offers 12.6 mA/cm² above the band gap of 2.09 eV, of which a film 500 nm thick on a mirror, with no reflection at its front, absorbs 6.7. With only the radiative loss of a perfect absorber with that gap, a film's efficiency would be 10.9%. That counts only direct absorption. With so indirect a gap a real film also absorbs with a phonon's help, as silicon does, and could be far more efficient.", "Spin–orbit coupling, which is left out, narrows the least direct gap by 0.06 eV, and may move the onsets by as much.", "The remaining notes are on the crystal's structure and ground state.", "Another structure of this formula, one from the Materials Project in space group I4_132, lies 15 meV per atom below the crystal."]}, "run_times": {"this_property": ["HSE06 single point with band energies (6 atoms, 5×5×5 k-mesh, bands at 4 k-points): 1.9 min on 16 vCPUs (Intel Xeon).", "r²SCAN single point with independent-particle optics, 2 runs (6 atoms, 128 k-points): 11 s (1 k-point for the optics, 11 empty bands) and 5.0 min (27 empty bands) on 4 vCPUs (Intel Xeon).", "Together these used 51 vCPU-minutes."]}}